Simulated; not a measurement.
{"formula": "Na3BaSr2BiAs2", "space_group": "Amm2", "property": "relaxed structure and formation energy", "method": {"name": "r²SCAN+rVV10", "program": "dft"}, "notes": ["A learned potential took the relaxation's first steps, and DFT finished it. No distortion of lower symmetry was looked for, except any that an order of spins or orbitals brings, so the crystal may be unstable against one.", "The values with spin–orbit coupling rest on a further run, with no atom moved. All the others leave it out.", "The hull is built from a list of measured and predicted phases of these elements, in the same method. Most of those were relaxed by a learned potential and then loosely by DFT, which in a few left the potential's cell as it was.", "Without spin–orbit coupling, which lowers free atoms of Tl, Pb, Bi and Po, the cohesive energy is too high.", "A label such as Na1 counts that element's sites, in the structure's order.", "Our list of phases has no other structure of this formula, so none was compared.", "Without spin–orbit coupling, the gap in r²SCAN+rVV10 of a compound of Pb, Bi or Po can be far wider than the real one, as it is in PbTe and Bi₂Te₃.", "With spin–orbit coupling a gap in r²SCAN+rVV10 is usually too narrow, so it needn't be nearer the real one than the gap without."], "structure": {"cell": {"a": 4.758, "b": 14.031, "c": 7.978}, "sites": [["Na", "2a", 0, 0, 0], ["Na", "4d", 0, 0.127, 0.3768], ["Ba", "2b", 0.5, 0, 0.6871], ["Sr", "4e", 0.5, 0.2152, 0.0389], ["Bi", "2b", 0.5, 0, 0.2458], ["As", "4d", 0, 0.1711, 0.7546]], "relaxed_in": "r²SCAN+rVV10", "before_relaxation": {"source": "a calculated one from the Open Quantum Materials Database", "space_group": "Amm2", "cell": {"a": 4.776, "b": 14.151, "c": 8.045}, "sites": [["Na", "2a", 0, 0, 0], ["Na", "4d", 0, 0.1272, 0.3767], ["Ba", "2b", 0.5, 0, 0.6846], ["Sr", "4e", 0.5, 0.2142, 0.0394], ["Bi", "2b", 0.5, 0, 0.2458], ["As", "4d", 0, 0.1713, 0.7544]]}}, "values": {"formation_energy_eV_per_atom": -1.015, "energy_above_hull_meV_per_atom": 24, "cohesive_energy_eV_per_atom": 3.04, "band_gap_eV": 1.12, "gap_is_direct": true, "least_direct_gap_eV": 1.12, "density_g_per_cm3": 4.62, "volume_Å3_per_atom": 29.59, "magnetic_order": "none", "formation_energy_with_spin_orbit_eV_per_atom": -1.01, "band_gap_with_spin_orbit_eV": 0.88, "least_direct_gap_with_spin_orbit_eV": 0.88, "dimensions_of_bonding": 3, "is_polar": true, "nearest_neighbours_Å": {"Na–As": 3.0, "Na–Bi": 3.08, "Sr–As": 3.34, "Ba–As": 3.42}, "neighbours": {"Na1": "2 Bi at 3.08 Å, 2 As at 3.10 Å, 2 Ba at 3.45 Å, 2 Na at 3.49 Å and 4 Sr at 3.86 Å", "Na2": "2 As at 3.00 and 3.08 Å, 2 Bi at 3.15 Å, 2 Na at 3.49 and 3.56 Å and 2 Sr at 3.50 Å", "Ba": "4 As at 3.42 Å, 2 Na at 3.45 Å and 1 Bi at 3.52 Å [BaAs₄, all to one side, with angles of 88, 89 and 162°]", "Sr": "4 As (2 at 3.34 and 2 at 3.35 Å), 1 Bi at 3.44 Å and 6 Na (2 at 3.50, 2 at 3.80 and 2 at 3.86 Å)", "Bi": "6 Na (2 at 3.08 and 4 at 3.15 Å), 2 Sr at 3.44 Å and 1 Ba at 3.52 Å", "As": "3 Na (1 at 3.00, 1 at 3.08 and 1 at 3.10 Å), 4 Sr (2 at 3.34 and 2 at 3.35 Å) and 2 Ba at 3.42 Å [AsNa₃Sr₄Ba₂ tricapped trigonal prism]"}, "lowest_mixture_of_other_formulas": [{"formula": "NaSrAs", "space_group": "P-62m", "share_of_atoms": 0.667, "formation_energy_eV_per_atom": -1.074, "structure_is_from": "the Materials Project"}, {"formula": "NaBaBi", "space_group": "P-62m", "share_of_atoms": 0.333, "formation_energy_eV_per_atom": -0.97, "structure_is_from": "the Materials Project"}], "energy_above_that_mixture_meV_per_atom": 24}, "notes_on_the_results": {"notes": ["Through its 4 As, Ba shares edges with 2 Ba and 4 Sr, and corners with 8 Sr. Through its 4 As, Sr shares edges with 2 Ba and 4 Sr, and corners with 4 Ba and 4 Sr (Sr–As–Sr 140°). That count leaves out Na and Bi.", "The formation energy is relative to bcc Na, bcc Ba, fcc Sr (ferromagnetic in r²SCAN+rVV10, unlike the real metal; the moments lower that metal by about 8 meV per Sr atom), rhombohedral Bi and grey As.", "No moments survive from a start with parallel spins.", "The band gap is direct, at Γ."], "on_the_method": {"known_error": "On compounds with a large volume per atom in our tests, it missed measured formation enthalpies by 0.06 eV per atom and volumes by 1.7% on average. Its competing phases and elements may have used any of our builds. Put on one zero, their energies agreed within 0.13 meV per atom in nine of ten, but about one magnetic run in fifty ended in another state."}}, "run_times": {"relaxation_and_ground_state": ["The learned potential PET-MAD, first guess at the structure, which DFT may not use (9 atoms): 9 s on 4 vCPUs (AMD EPYC).", "r²SCAN+rVV10 single point, 3 runs (9 atoms): from 9 s (24 k-points) to 25 s (144 k-points) on 4 vCPUs (Intel Xeon), summing to 56 s.", "r²SCAN+rVV10 relaxation (9 atoms, 45 k-points, 5 steps): 23 s on 4 vCPUs (Intel Xeon).", "r²SCAN+rVV10 single point with band energies, 2 runs (9 atoms, 45 k-points): 13 s (bands at 4 k-points) and 24 s (bands at 44 k-points) on 4 vCPUs (Intel Xeon).", "r²SCAN+rVV10+SOC single point with band energies, 2 runs (9 atoms, 24 k-points): 13 s (with a search for the band edges over many further k-points) and 16 s (bands at 9 k-points) on 16 vCPUs (Intel Xeon).", "Together these used 16 vCPU-minutes."]}}